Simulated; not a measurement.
{"formula": "Ba3ZnIrO6", "space_group": "C2/c", "property": "lattice thermal conductivity", "of": {"temperature_K": 600}, "method": {"name": "the phonons' Boltzmann equation with three-phonon, four-phonon and isotope scattering but none by spins, and wave-like tunnelling between branches, on forces from r²SCAN", "program": "The DFT code, phono3py 4.13 and FourPhonon 1.3, with our own scripts for the force constants", "known_error": "In our tests near 300 K, some in PBEsol, crystals that were too anharmonic for this method or had imaginary modes came out at 0.3 to 4 times the measured value."}, "notes": ["The crystal is taken as perfectly ordered, and any mixing of its elements on one kind of site, as in a solid solution, would usually lower the conductivity, and greatly if their masses differ widely.", "The forces are those of the ferromagnetic state that was calculated, at 0 K. Heat that the spins carry is left out, and so is their scattering of phonons. That scattering would lower the lattice's part, above all where the spins are disordered. In our test at 300 K, MnF₂, MnO and MnTe, and NiO and Fe₂O₃ with a U, came out at 0.7 to 1.4 times their measured conductivities, but Cr₂O₃ at 3.4 times.", "An element's sites are numbered in the order in which the structure lists them.", "Wavevectors q are in the reciprocal axes of the conventional cell.", "The values leave out spin–orbit coupling.", "The remaining notes are on the crystal's structure and ground state.", "The magnetic orders were compared without spin–orbit coupling, which is strong on Ir, and can change which is lowest.", "r²SCAN can choose the wrong magnetic order, or give one to a crystal that really has none."], "caution": "Some of these results are doubtful; see the notes after them.", "values": {"conductivity_W_per_m_K": null}, "structure": {"cell": {"a": 9.39, "b": 10.051, "c": 7.258, "beta": 93.29}, "sites": [["Ba", "4e", 0, 0.1159, 0.25], ["Ba", "8f", 0.1812, 0.4338, 0.3951], ["Zn", "4e", 0, 0.7593, 0.25], ["Ir", "4c", 0.25, 0.25, 0], ["O", "8f", 0.0725, 0.3458, 0.0619], ["O", "8f", 0.1213, 0.0985, 0.9094], ["O", "8f", 0.2012, 0.3141, 0.7306]], "relaxed_in": "r²SCAN", "starting_structure": "a guess, made by putting other elements into another crystal's structure, and relaxing or resizing it with learned potentials"}, "ground_state": {"method": "r²SCAN", "program": "dft", "energy_above_hull_meV_per_atom": 0, "magnetic_order": "ferromagnetic", "kind_of_order_is_decided_in_this_method": false}, "notes_on_the_results": {"notes": ["The conductivity isn't settled, since at 600 K the calculated widths of its phonons are on average 9.8% of their frequencies, and we trust this perturbation theory only up to 8%. The fitted force constants give no imaginary phonon.", "The solution itself came to 1.24 W/(m K), as a mean over directions. That and the figures below may be far off, and count as no values. In our tests, crystals that were too anharmonic mostly came out at 0.4 to 0.9 times their measured conductivities, but CuI at 4 times. The force constants were fitted to the forces in 68 randomly displaced supercells, without the long-range forces of Born charges, for which the crystal's gap in r²SCAN is too narrow.", "By direction, the solution came to 1.40 W/(m K) along a, 1.11 along b and 1.19 along c, and its principal values are 1.11, 1.14 and 1.47. The lowest lies along b.", "The heat capacity is 2.55 MJ/(m³ K). In displacements as large as classical thermal motion's, the cubic forces are 24% of the harmonic ones. The strongest bonds set that figure, which says little of a loosely held atom. Over all the modes, most of which carry little heat, the phonons' widths are on average 9.8% of their frequencies. Four-phonon collisions make 24% of the scattering of those that carry the heat.", "Half of the heat is carried by phonons below 42 cm⁻¹, and nine tenths below 138, in a spectrum that reaches 618. Half is carried by free paths of over 9.8 nm, in modes that hold 0.47% of the heat capacity. Half is carried by phonons that are faster than 2.4 km/s, and half by those that live longer than 3.3 ps. These medians follow whichever modes still carry the heat, so more scattering can raise them.", "By frequency, in steps of 50 cm⁻¹ from zero, the shares of the heat are 61, 21, 10, 2, 1, 1 and 1%, with 4% above 350. By branch, counted from the lowest at each wavevector, the first 6 carry 16, 38, 20, 1, 1 and 1%, and the other 60 together 23%.", "These are the 8 modes with the largest shares of the heat on this mesh of 250 wavevectors, each with its number of equivalent wavevectors, its frequency, speed and lifetime, and their joint share: branch 2 at q = (1/5, 0, 0), ×2, 20 cm⁻¹, 3.0 km/s, 30 ps, 5.3%; branch 2 at q = (0, 0, 1/5), ×2, 27 cm⁻¹, 2.9 km/s, 21 ps, 5.1%; branch 3 at q = (0, 1/5, 0), ×2, 32 cm⁻¹, 4.7 km/s, 12 ps, 5.0%; branch 2 at q = (1/5, 1/5, 0), ×4, 27 cm⁻¹, 3.0 km/s, 12 ps, 3.7%; branch 2 at q = (0, 1/5, 1/5), ×4, 30 cm⁻¹, 3.0 km/s, 8.0 ps, 3.2%; branch 3 at q = (1/5, 0, 0), ×2, 33 cm⁻¹, 4.5 km/s, 7.5 ps, 3.1%; branch 2 at q = (0, 1/5, 0), ×2, 16 cm⁻¹, 2.5 km/s, 23 ps, 2.6%; branch 1 at q = (1/5, 1/5, 0), ×4, 23 cm⁻¹, 2.5 km/s, 12 ps, 2.5%. The modes nearest Γ also stand for the longer waves that the mesh misses, so their shares, and those of the lowest frequencies, depend on the mesh. The four-phonon rates are sampled at random, so the lifetime and share of a mode that is scattered mostly that way can be far off.", "It would be 25% higher without four-phonon scattering, the same with one isotope of each element, and the same by relaxation times. Tunnelling between modes gives 37% of it, or 0.45 W/(m K), which is left out of the shares of the heat above. Our own correction for the longest sound waves, which phono3py's mesh samples poorly, gives 11% of the conductivity. In grains of 100 nm, whose walls scatter every phonon, it is 1.11 W/(m K), or 90% as much. That includes 0.45 W/(m K) of tunnelling, which was calculated again with the walls' scattering added to the modes' widths. Of the heat in those grains, tunnelling aside, half is carried below 45 cm⁻¹ and nine tenths below 149, and the lowest three branches carry 69%. With tunnelling, the conductivity within such a grain is 1.24 W/(m K) along a, 0.99 along b and 1.07 along c. Tunnelling isn't calculated again for the mean values without four-phonon scattering and with one isotope of each element, but is held at 0.45 W/(m K).", "By the fitted force constants, the lowest optical mode at Γ is 70 cm⁻¹, with 52% of its kinetic energy on Zn and 39% on Ba (20% on Ba2 and 18% on Ba1); and the lowest mode of the waves that double the cell, at the zone-boundary point q = (1, 0, 0), is 41 cm⁻¹, with 63% of its kinetic energy on Ba (45% on Ba2 and 18% on Ba1), 22% on O (12% on O1) and 15% on Zn. A mode can be low because its atoms are heavy, so these shares needn't show which atom is held most loosely.", "At 600 K its phonons are strongly damped. Heat then also shifts their frequencies, which is left out, and can change the value by a third or more.", "A separate calculation of its harmonic spectrum, by frozen waves, found no imaginary mode at its own wavevectors.", "The remaining notes are on the crystal's structure and ground state.", "The crystal's relaxation began in space group R-3c with 22 atoms in the primitive cell, and didn't keep that symmetry.", "The magnetic order is undecided, since the lowest states are too close to rank with confidence.", "Without a U, the gap in r²SCAN of a compound with moments on an open d shell can be several times too narrow."]}, "run_times": {"this_property": ["Drawing of randomly displaced supercells: 3 s on 4 vCPUs (AMD EPYC).", "r²SCAN single point, 74 runs (spin-polarised): from 55 s (66 atoms, 18 k-points) to 11 min (110 atoms, 36 k-points) on 16 vCPUs (AMD EPYC), summing to 3.4 h.", "phono3py and FourPhonon, phonon Boltzmann transport with three-phonon scattering and randomly sampled four-phonon processes, after a fit of force constants to given forces (22 atoms, 250 three-phonon q-points): 4.9 min on 16 vCPUs (AMD EPYC).", "Together these used 56 vCPU-hours."]}}